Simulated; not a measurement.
{"formula": "Sn2Se3", "space_group": "R-3c", "property": "optical response and colour of a metal", "method": {"name": "r²SCAN+rVV10", "program": "dft", "known_error": "In our tests on 21 metals, its reflectance near 633 nm missed the measured one by 4 percentage points in the median, but by 19 to 28 in copper, TiN and AuAl₂, and in an earlier test by 38 in VN."}, "notes": ["The spectrum is that of independent particles, without local fields or spin–orbit coupling. The free electrons' damping isn't calculated, but taken as 0.1 eV. The transitions between bands are smeared by 0.1 eV, and their lifetimes, which would smooth peaks and dips, are left out.", "A reflectance is a flat surface's at normal incidence, and the colour is that of its mirror reflection in daylight. They and ε are means over polarisations. The film is free-standing and has that mean ε, and the sunlight is AM1.5G. The sphere is far smaller than the wavelength, and a value for a range is a mean over photon energy.", "The lowest plasmon is taken as the first energy at which ε₁ rises through zero with an ε₂ under 2, or under 5 if that zero is sharp. The strongest peak of energy loss can lie far higher."], "caution": "The crystal's structure or ground state is in some doubt; see the notes after the results.", "values": {"unscreened_plasma_energy_of_free_electrons_eV": 2.57, "least_unscreened_plasma_energy_over_polarisations_eV": 2.22, "polarisation_of_plasmon_and_onset": "along c", "lowest_plasmon_eV": 1.28, "interband_onset_eV": null, "width_of_clear_window_above_plasmon_eV": 0.0, "reflectance_percent": {"450 nm": 40, "550 nm": 40, "633 nm": 37, "650 nm": 37}, "permittivity_at_633_nm": {"ε1": 11, "ε2": 9.5}, "interband_ε2": {"0.5 eV": 50, "0.75 eV": 18, "1 eV": 5.7, "1.25 eV": 1.9, "1.5 eV": 4.0, "2 eV": 9.7, "3 eV": 9.6, "5 eV": 9.4}, "colour_CIELAB": {"L*": 69, "a*": -3, "b*": -1, "C*": 3}, "sunlight_absorbed_by_an_opaque_piece_percent": 59, "daylight_through_a_10_nm_film_percent": 34, "width_of_hyperbolic_range_eV": 0.04, "absorption_of_a_small_sphere_in_water_um2_per_um3": {"400 to 700 nm": 12, "700 to 1350 nm": 8.5}, "mean_interband_ε2_from_800_to_2500_nm": 12}, "structure": {"cell": {"a": 6.951, "c": 19.609}, "sites": [["Sn", "12c", 0, 0, 0.1558], ["Se", "18e", 0.3177, 0, 0.25]], "relaxed_in": "r²SCAN+rVV10", "starting_structure": "a calculated one from the Alexandria database"}, "ground_state": {"method": "r²SCAN+rVV10", "program": "dft", "energy_above_hull_meV_per_atom": 130, "magnetic_order": "none"}, "notes_on_the_results": {"notes": ["The free electrons' plasma energy is 2.57 eV (2.2 across c and 3.2 along c). The plasmon is given for light polarised along c, where the crystal conducts best. With the transitions between bands, the lowest plasmon lies at 1.28 eV, where that polarisation's ε₁ rises through zero and ε₂, with the free electrons' part, is 1.9. By axis, the lowest plasmons are: 1.10 eV across c and 1.28 eV along c.", "Up to 8 eV, the mean ε₂ of the transitions between bands has local peaks of 15 at 2.6 eV and 16 at 4.1 eV. For light polarised along c, the ε₂ of the transitions between bands is already over 1 at 0.3 eV, the lowest energy that is looked at, so no onset is given. It is over 1 at the plasmon, so no clear window, in which it would stay under 1, opens there.", "Between 0.5 and 5 eV, a small sphere of it in water absorbs with its most prominent peak at 1.21 eV, where its cross-section for each volume is 22 μm² per μm³ and ε is −3.2 + 2.4i for the polarisation that absorbs most. By 5 eV that cross-section has risen further, to 56. The sphere's plasmon needs ε₁ near −3.5 and a small ε₂.", "From 1.11 eV to 1.27 eV, ε₁ is negative for one polarisation and positive for another, and that is the widest of several such stretches. But to count as hyperbolic it has to be larger in size than ε₂ in both, and no such range is 0.05 eV wide. Within that stretch it comes nearest at 1.21 eV, where ε is 3.5 + 2.5i across c and −3.2 + 2.4i along c.", "The remaining notes are on the crystal's structure and ground state.", "Another structure of this formula, one built by analogy with a form of Sn₂S₃, in space group Pnma, lies 125 meV per atom below the crystal."]}, "run_times": {"this_property": ["r²SCAN+rVV10 single point with independent-particle optics (10 atoms, 245 k-points, 152 bands, k·p interpolation between the k-points): 98 s on 4 vCPUs (AMD EPYC)."]}}